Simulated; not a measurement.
{"fragment": "CH3", "formula": "CH3", "covered_by": "Si*, 20 in the cell, or 12.6 a nm²", "face": "MnP-type RhSi(011)", "about": "Part of a network of reactions for the thermal atomic layer deposition of RhSi on itself. The slab was cut from the crystal at rev-vdW-DF2's lattice (a = 5.570, b = 3.107, c = 6.393 Å), and is 7.0 Å thick, with its lowest 50% of atoms held and Si outermost. In rev-vdW-DF2 it had the lowest surface energy of 38 endings of 9 low-index faces that aren't polar, each in its smallest cell, at chemical potentials midway between those of the film's equilibria with its two neighbouring solids. In rev-vdW-DF2's tests of this slab with Cl, CO and an adatom, a finer k-mesh than the energies' moved an energy of adsorption by up to 0.02 eV (1.2%), and more held layers by 0.05 eV (3.8%), where the percentages are of those energies' mean size. The film is taken to be this form of the crystal, though it may grow in another, or be amorphous.", "method": "Plane-wave PAW DFT in our DFT code. rev-vdW-DF2 made the structures and vibrations, from starts that learned potentials proposed, and r²SCAN+rVV10, optB88-vdW and RPBE are single points on those structures. optB88-vdW is close kin to rev-vdW-DF2, so their agreement shows little. RPBE has no dispersion, so it binds large fragments too weakly, to the slab and to each other. A star marks what is adsorbed. Energies are electronic, with no zero-point energy unless they say so. PET-MAD ran with D3 dispersion. The slab is Rh48Si48, with its lowest 48 atoms held, in a cell of 1.58 nm² by 25 Å, with a dipole correction. Its k-mesh is 2×2 shifted for structures and 2×2 shifted for energies, which are extrapolated from a Gaussian smearing of 0.2 eV. Each energy had a search for lower electronic states. rev-vdW-DF2's also tested for a magnet, and the other methods have spin only where it found one. In a bond or a structure the slab's atoms are marked (s) and the layer's (l), and z is from the slab's highest atom under the layer alone. Atoms count as bonded within 1.22 times the sum of their covalent radii plus 0.1 Å, and hollows of different stacking aren't told apart. Wavenumbers are with the slab held still, so by the reduced mass the stretch of a bond to one of its atoms is too low, by up to about half where that atom is much the lighter. The layer is held still too, so the stretch of a heavy atom's bond to one of its light atoms can be several times too low. The layer serves as the surface. Its atoms stay near their places in the lowest arrangement found in which all touch the slab, and none of the slab's moves by over about 1.8 Å. Each energy is taken against that layer alone. Whatever the equation names is added to the whole layer. Whether such a layer would form, or last at a process's temperature, isn't tested here.", "the_layer_alone_in_rev-vdW-DF2": {"copies_by_their_bonds": {"Si to 2 Rh and 1 Si": 8, "Si to 1 Rh and 1 Si": 7, "Si to 1 Si": 3, "Si to 2 Rh": 1, "Si to 1 Rh and 2 Si": 1}, "contacts_of_bonding_length_between_copies": {"Si–Si": 27}}, "known_errors": ["Against 9 binding energies of H, O and small molecules on Ru, Rh and Ir, derived from measurements, the mean absolute error was 0.33 eV (29% of the mean size) in rev-vdW-DF2, 0.49 (43%) in r²SCAN+rVV10, 0.33 (29%) in optB88-vdW and 0.29 (25%) in RPBE. In rev-vdW-DF2, all of them were too strong. RPBE's error is mostly that of NH₃ and two alkanes, which it binds too weakly or not at all. In rev-vdW-DF2, 7 differences between them of over 0.2 eV (0.61 on average) were 25% off, and 100% had the right sign. So rev-vdW-DF2 missed our pass mark (0.2 eV and 25%, with differences under 50% off and 85% right in sign). Trends between faces are barely tested. No measured case had a halogen, a precursor or a large ligand, or was on Mo or a compound.", "That check is of clean faces. Among spectators only two values were checked, water's binding among O on Ru and CO's barrier to burning among O on Rh (with 0.44 of a layer, against the measured 0.5), and the mean absolute error was 0.18 eV (20% of the mean size) in rev-vdW-DF2, 0.33 (37%) in r²SCAN+rVV10, 0.18 (21%) in optB88-vdW and 0.27 (30%) in RPBE. These are too few for a pass.", "A lower arrangement may exist. A fragment that is no step's reactant has seldom had such a start.", "Of 161 random states and tops on covered faces, a search twice as long from another seed found one lower by over 0.1 eV for 29 (18%), by 1.12 eV at most, and only a higher one for 25. It found one for 1 of the 2 that had none.", "In 14 random cases with no spin in the narrower cells, VASP's r²SCAN+rVV10 gave the saddles' heights over their two ends within 0.008 eV of this program's on average (1.0% of their mean size), and 0.04 eV at worst."], "search": "The learned potential PET-MAD relaxed 32 starts, and then 16 changes to the lowest. Another learned potential relaxed the lowest again, with more starts. DFT relaxed 4 of the proposed structures.", "reaction": "CH3(g) → CH3*", "its_energy_eV": {"covered": {"rev-vdW-DF2": -2.69, "r²SCAN+rVV10": -2.67, "optB88-vdW": -2.66, "RPBE": -2.3, "range": "0.39 eV, 15% of their mean size (0.03 eV without RPBE)", "signs": "agree"}, "clean": {"rev-vdW-DF2": -2.63, "r²SCAN+rVV10": -2.59, "optB88-vdW": -2.62, "RPBE": -2.25}}, "rise_from_the_clean_face_eV": {"rev-vdW-DF2": -0.05, "r²SCAN+rVV10": -0.08, "optB88-vdW": -0.04, "RPBE": -0.05, "range": "0.04 eV, of values near zero (0.04 eV without RPBE)", "signs": "agree"}, "in_rev-vdW-DF2": {"bonded": "C to 1 Si", "bonded_on_the_clean_face": "C to 1 Si", "bonds_to_the_slab_Å": {"C1–Si(l)": [1.89]}, "own_bonds_Å": {"C1–H2": 1.1, "C1–H3": 1.1, "C1–H4": 1.1}, "bader_charge_e": -0.62, "bader_charges_e": {"C1": -0.7, "H2": 0.03, "H3": 0.03, "H4": 0.03}, "work_function_eV": {"the_layer_alone": 4.66, "with_it": 4.52}, "structure_Å": "C1 0.00 0.00 3.41; H2 0.75 -0.46 4.07; H3 0.23 1.07 3.30; H4 -1.00 -0.11 3.87; Si(l) 0.01 -0.80 1.70"}, "run_times": ["a search for a fragment's layers with the learned potential PET-MAD (132 atoms): 6,828 s on 16 vCPUs (AMD EPYC).", "anneals by molecular dynamics, and relaxations with a learned potential, and not DFT (116 atoms): 104 s on one shared H100.", "relaxations with a learned potential, and not DFT, 2 runs (116 to 120 atoms): 1 to 5 s each on one shared H100.", "rev-vdW-DF2 relaxation of a slab in our DFT code, 8 runs (116 to 120 atoms): 104 to 258 s each on 16 vCPUs (AMD EPYC, Intel Xeon).", "rev-vdW-DF2 single point on a slab in our DFT code, with a search for lower electronic states, 4 runs (116 to 120 atoms): 42 to 1,049 s each on 16 vCPUs (AMD EPYC, Intel Xeon).", "a search for a fragment's poses with the learned potential PET-MAD (120 atoms): 181 s on 16 vCPUs (AMD EPYC).", "r²SCAN+rVV10 single point on a slab in our DFT code, with a search for lower electronic states, 2 runs (116 to 120 atoms): 243 to 260 s each on 16 vCPUs (AMD EPYC).", "optB88-vdW single point on a slab in our DFT code, with a search for lower electronic states, 2 runs (116 to 120 atoms): 47 to 49 s each on 16 vCPUs (AMD EPYC).", "RPBE single point on a slab in our DFT code, with a search for lower electronic states, 2 runs (116 to 120 atoms): 29 to 36 s each on 16 vCPUs (AMD EPYC).", "rev-vdW-DF2 force constants of an adsorbate by finite differences in our DFT code (120 atoms): 1,614 s on 16 vCPUs (Intel Xeon)."]}